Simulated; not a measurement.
{"material": "amorphous Si₀.₈Sn₀.₂O₁.₂₂N₀.₅₂ on GaN", "family": "amorphous insulators on GaN and silicon carbide", "design": {"channel": "GaN", "host": "Si", "guest": "Sn", "share": 0.2, "nitrogen": 0.3}, "what": "one periodic stack of amorphous Si₀.₈Sn₀.₂O₁.₂₂N₀.₅₂ and GaN(0001), with two interfaces", "formula": "Ga120Sn9H18N146O60Si36", "method": "Quenched from the melt with the learned potential PET-MAD, and partly relaxed in r²SCAN with the channel's inner planes held. The barriers use this stack's line-up, HSE06 edges for the channel, and dielectric-dependent PBE0 edges for the vibrating glass. The channel is two mirrored halves, whose backs are capped with hydrogen and face each other across a gap.", "check_against_measurements": {"summary": "Barriers for holes were compared with 18 photoemission values from three groups, mostly of simple oxides on GaN. A change of insulator within one group's values was 0.63 eV off, against 1.03 eV for predicting no change, but among the metal oxides alone it was hardly better than predicting no change. Barriers for electrons failed the same check (1.6 eV off, no better than no change), and oxynitrides, the interface's own dipole and the other properties are unchecked.", "properties": {"barrier for holes": {"bar": "missed, with an error in a change of 0.63 eV, where 0.5 was allowed and predicting no change gives 1.03", "least_change_taken_as_resolved": "0.65 eV"}}, "failed": {"barrier for electrons": "an error in a change of 1.63 eV, against a bar of 0.50 and 1.60 for predicting no change"}}, "known_limit": "Against 12 measured cases on GaN and SiC, ten of this method's conduction edges were within about 0.8 eV, as often high as low. MgO's was about 3 eV too low, and that of an oxide of Al and Ti 1.5 eV too high. So a change in the barrier for electrons between insulators was no better than predicting none.", "caveats": ["By our own rule, a cell is partly crystallised if its cations' strongest Bragg peak is over half a perfect crystal's. Glassy ones have 0.15 to 0.4 of it, and some lie between.", "The hybrid's gaps of these glasses can miss those of real films by about 2 eV either way. Silica's is 9.9 eV against a measured 8.9 (Afanas'ev and Stesmans, 2000), and MgO's barriers on GaN are 2.3 eV for holes and 0.1 for electrons, against a measured 1.2 and 2.8 (Supardan and colleagues, 2019)."], "against_photoemission": "This very pair wasn't compared. In the check's SiO₂ on GaN, the barrier for holes is within 0.1 eV of the median of 2 series of measurements (whose values span 1.2 eV). Nitrogen moves the valence edge, and this design may miss by another amount.", "quench_ps": 13.8, "partly_crystallised": false, "strongest_bragg_peak_of_the_cations": 0.168, "barriers_ev": {"electrons": null, "holes": null}, "r2scan_gap_at_one_k_point_ev": 0.051, "largest_force_left_ev_angstrom": 0.118, "structure_from_learned_potential": {"lattice_angstrom": [[9.567, 5.524, 0.0], [-9.567, 5.524, 0.0], [0.0, 0.0, 47.674]], "sites_fractional": [["Ga", 0.9923, 0.4903, 0.589], ["Ga", 0.157, 0.8236, 0.5874], ["Ga", 0.0039, 0.0049, 0.5896], ["Ga", 0.1629, 0.33, 0.5906], ["Ga", 0.3329, 0.6644, 0.5867], ["Ga", 0.3314, 0.162, 0.5882], ["Ga", 0.4948, 0.4951, 0.5906], ["Ga", 0.6681, 0.8311, 0.5863], ["Ga", 0.495, 0.9985, 0.5878], ["Ga", 0.6564, 0.3373, 0.5914], ["Ga", 0.8327, 0.6649, 0.5819], ["Ga", 0.8415, 0.1665, 0.5894], ["N", 0.163, 0.6581, 0.576], ["N", 0.326, 0.9902, 0.5747], ["N", 0.169, 0.1692, 0.575], ["N", 0.3323, 0.499, 0.5758], ["N", 0.498, 0.832, 0.5747], ["N", 0.4957, 0.3331, 0.5746], ["N", 0.6625, 0.6603, 0.5751], ["N", 0.8336, 0.9961, 0.5745], ["N", 0.6672, 0.1688, 0.5783], ["N", 0.8298, 0.4968, 0.5747], ["N", 0.9957, 0.8332, 0.5737], ["N", 0.0013, 0.3324, 0.574], ["Ga", 0.1657, 0.6649, 0.5342], ["Ga", 0.3324, 0.9991, 0.5339], ["Ga", 0.1673, 0.1677, 0.5344], ["Ga", 0.3328, 0.4985, 0.5345], ["Ga", 0.4994, 0.8333, 0.5336], ["Ga", 0.5, 0.3337, 0.5343], ["Ga", 0.6645, 0.665, 0.5335], ["Ga", 0.8345, 0.0003, 0.534], ["Ga", 0.6678, 0.1679, 0.5354], ["Ga", 0.8329, 0.4978, 0.5336], ["Ga", 0.0005, 0.8351, 0.5331], ["Ga", 0.0009, 0.3331, 0.5341], ["N", 0.0, 0.5, 0.5206], ["N", 0.1667, 0.8333, 0.5206], ["N", 0.0, 0.0, 0.5206], ["N", 0.1667, 0.3333, 0.5206], ["N", 0.3333, 0.6667, 0.5206], ["N", 0.3333, 0.1667, 0.5206], ["N", 0.5, 0.5, 0.5206], ["N", 0.6667, 0.8333, 0.5206], ["N", 0.5, 0.0, 0.5206], ["N", 0.6667, 0.3333, 0.5206], ["N", 0.8333, 0.6667, 0.5206], ["N", 0.8333, 0.1667, 0.5206], ["Ga", 0.0, 0.5, 0.4796], ["Ga", 0.1667, 0.8333, 0.4796], ["Ga", 0.0, 0.0, 0.4796], ["Ga", 0.1667, 0.3333, 0.4796], ["Ga", 0.3333, 0.6667, 0.4796], ["Ga", 0.3333, 0.1667, 0.4796], ["Ga", 0.5, 0.5, 0.4796], ["Ga", 0.6667, 0.8333, 0.4796], ["Ga", 0.5, 0.0, 0.4796], ["Ga", 0.6667, 0.3333, 0.4796], ["Ga", 0.8333, 0.6667, 0.4796], ["Ga", 0.8333, 0.1667, 0.4796], ["N", 0.1667, 0.6667, 0.4661], ["N", 0.3333, 1.0, 0.4661], ["N", 0.1667, 0.1667, 0.4661], ["N", 0.3333, 0.5, 0.4661], ["N", 0.5, 0.8333, 0.4661], ["N", 0.5, 0.3333, 0.4661], ["N", 0.6667, 0.6667, 0.4661], ["N", 0.8333, 1.0, 0.4661], ["N", 0.6667, 0.1667, 0.4661], ["N", 0.8333, 0.5, 0.4661], ["N", 0.0, 0.8333, 0.4661], ["N", 1.0, 0.3333, 0.4661], ["Ga", 0.1667, 0.6667, 0.4251], ["Ga", 0.3333, 1.0, 0.4251], ["Ga", 0.1667, 0.1667, 0.4251], ["Ga", 0.3333, 0.5, 0.4251], ["Ga", 0.5, 0.8333, 0.4251], ["Ga", 0.5, 0.3333, 0.4251], ["Ga", 0.6667, 0.6667, 0.4251], ["Ga", 0.8333, 1.0, 0.4251], ["Ga", 0.6667, 0.1667, 0.4251], ["Ga", 0.8333, 0.5, 0.4251], ["Ga", 0.0, 0.8333, 0.4251], ["Ga", 1.0, 0.3333, 0.4251], ["N", 0.0, 0.5, 0.4117], ["N", 0.1667, 0.8333, 0.4117], ["N", 0.0, 0.0, 0.4117], ["N", 0.1667, 0.3333, 0.4117], ["N", 0.3333, 0.6667, 0.4117], ["N", 0.3333, 0.1667, 0.4117], ["N", 0.5, 0.5, 0.4117], ["N", 0.6667, 0.8333, 0.4117], ["N", 0.5, 0.0, 0.4117], ["N", 0.6667, 0.3333, 0.4117], ["N", 0.8333, 0.6667, 0.4117], ["N", 0.8333, 0.1667, 0.4117], ["Ga", 0.0, 0.5, 0.3706], ["Ga", 0.1667, 0.8333, 0.3706], ["Ga", 0.0, 0.0, 0.3706], ["Ga", 0.1667, 0.3333, 0.3706], ["Ga", 0.3333, 0.6667, 0.3706], ["Ga", 0.3333, 0.1667, 0.3706], ["Ga", 0.5, 0.5, 0.3706], ["Ga", 0.6667, 0.8333, 0.3706], ["Ga", 0.5, 0.0, 0.3706], ["Ga", 0.6667, 0.3333, 0.3706], ["Ga", 0.8333, 0.6667, 0.3706], ["Ga", 0.8333, 0.1667, 0.3706], ["N", 0.1667, 0.6667, 0.3572], ["N", 0.3333, 1.0, 0.3572], ["N", 0.1667, 0.1667, 0.3572], ["N", 0.3333, 0.5, 0.3572], ["N", 0.5, 0.8333, 0.3572], ["N", 0.5, 0.3333, 0.3572], ["N", 0.6667, 0.6667, 0.3572], ["N", 0.8333, 1.0, 0.3572], ["N", 0.6667, 0.1667, 0.3572], ["N", 0.8333, 0.5, 0.3572], ["N", 0.0, 0.8333, 0.3572], ["N", 1.0, 0.3333, 0.3572], ["H", 0.3333, 1.0, 0.3358], ["H", 0.1667, 0.1667, 0.3358], ["H", 0.3333, 0.5, 0.3358], ["H", 0.5, 0.8333, 0.3358], ["H", 0.6667, 0.6667, 0.3358], ["H", 0.6667, 0.1667, 0.3358], ["H", 0.8333, 0.5, 0.3358], ["H", 0.0, 0.8333, 0.3358], ["H", 1.0, 0.3333, 0.3358], ["Ga", 0.0014, 0.4996, 0.9966], ["Ga", 0.1699, 0.8401, 0.0062], ["Ga", 0.0027, 0.0022, 0.9972], ["Ga", 0.1704, 0.3389, 0.9954], ["Ga", 0.3232, 0.6686, 0.9993], ["Ga", 0.3379, 0.1681, 0.0001], ["Ga", 0.4944, 0.5009, 0.998], ["Ga", 0.6685, 0.8381, 0.0036], ["Ga", 0.5029, 0.0093, 0.003], ["Ga", 0.6685, 0.3375, 0.999], ["Ga", 0.8323, 0.6696, 0.0024], ["Ga", 0.8395, 0.1726, 0.9981], ["N", 0.1582, 0.6646, 0.0142], ["N", 0.3394, 0.0064, 0.0165], ["N", 0.1687, 0.1701, 0.0108], ["N", 0.3304, 0.5049, 0.0125], ["N", 0.4961, 0.8356, 0.0133], ["N", 0.5028, 0.3402, 0.0135], ["N", 0.663, 0.6645, 0.0137], ["N", 0.8401, 0.0076, 0.0134], ["N", 0.6739, 0.1724, 0.0137], ["N", 0.8378, 0.5034, 0.0118], ["N", 0.9954, 0.8361, 0.0155], ["N", 0.0056, 0.3392, 0.0123], ["Ga", 0.165, 0.6644, 0.0548], ["Ga", 0.3351, 0.0021, 0.0562], ["Ga", 0.1666, 0.1673, 0.0529], ["Ga", 0.3325, 0.4998, 0.0534], ["Ga", 0.4985, 0.833, 0.0545], ["Ga", 0.5008, 0.3347, 0.0539], ["Ga", 0.6652, 0.6648, 0.0547], ["Ga", 0.836, 0.0026, 0.0541], ["Ga", 0.669, 0.1681, 0.0544], ["Ga", 0.8347, 0.4998, 0.0537], ["Ga", 0.9983, 0.8343, 0.0555], ["Ga", 0.0016, 0.3345, 0.0533], ["N", 0.0, 0.5, 0.0679], ["N", 0.1667, 0.8333, 0.0679], ["N", 0.0, 0.0, 0.0679], ["N", 0.1667, 0.3333, 0.0679], ["N", 0.3333, 0.6667, 0.0679], ["N", 0.3333, 0.1667, 0.0679], ["N", 0.5, 0.5, 0.0679], ["N", 0.6667, 0.8333, 0.0679], ["N", 0.5, 0.0, 0.0679], ["N", 0.6667, 0.3333, 0.0679], ["N", 0.8333, 0.6667, 0.0679], ["N", 0.8333, 0.1667, 0.0679], ["Ga", 0.0, 0.5, 0.109], ["Ga", 0.1667, 0.8333, 0.109], ["Ga", 0.0, 0.0, 0.109], ["Ga", 0.1667, 0.3333, 0.109], ["Ga", 0.3333, 0.6667, 0.109], ["Ga", 0.3333, 0.1667, 0.109], ["Ga", 0.5, 0.5, 0.109], ["Ga", 0.6667, 0.8333, 0.109], ["Ga", 0.5, 0.0, 0.109], ["Ga", 0.6667, 0.3333, 0.109], ["Ga", 0.8333, 0.6667, 0.109], ["Ga", 0.8333, 0.1667, 0.109], ["N", 0.1667, 0.6667, 0.1224], ["N", 0.3333, 1.0, 0.1224], ["N", 0.1667, 0.1667, 0.1224], ["N", 0.3333, 0.5, 0.1224], ["N", 0.5, 0.8333, 0.1224], ["N", 0.5, 0.3333, 0.1224], ["N", 0.6667, 0.6667, 0.1224], ["N", 0.8333, 1.0, 0.1224], ["N", 0.6667, 0.1667, 0.1224], ["N", 0.8333, 0.5, 0.1224], ["N", 0.0, 0.8333, 0.1224], ["N", 1.0, 0.3333, 0.1224], ["Ga", 0.1667, 0.6667, 0.1634], ["Ga", 0.3333, 1.0, 0.1634], ["Ga", 0.1667, 0.1667, 0.1634], ["Ga", 0.3333, 0.5, 0.1634], ["Ga", 0.5, 0.8333, 0.1634], ["Ga", 0.5, 0.3333, 0.1634], ["Ga", 0.6667, 0.6667, 0.1634], ["Ga", 0.8333, 1.0, 0.1634], ["Ga", 0.6667, 0.1667, 0.1634], ["Ga", 0.8333, 0.5, 0.1634], ["Ga", 0.0, 0.8333, 0.1634], ["Ga", 1.0, 0.3333, 0.1634], ["N", 0.0, 0.5, 0.1769], ["N", 0.1667, 0.8333, 0.1769], ["N", 0.0, 0.0, 0.1769], ["N", 0.1667, 0.3333, 0.1769], ["N", 0.3333, 0.6667, 0.1769], ["N", 0.3333, 0.1667, 0.1769], ["N", 0.5, 0.5, 0.1769], ["N", 0.6667, 0.8333, 0.1769], ["N", 0.5, 0.0, 0.1769], ["N", 0.6667, 0.3333, 0.1769], ["N", 0.8333, 0.6667, 0.1769], ["N", 0.8333, 0.1667, 0.1769], ["Ga", 0.0, 0.5, 0.2179], ["Ga", 0.1667, 0.8333, 0.2179], ["Ga", 0.0, 0.0, 0.2179], ["Ga", 0.1667, 0.3333, 0.2179], ["Ga", 0.3333, 0.6667, 0.2179], ["Ga", 0.3333, 0.1667, 0.2179], ["Ga", 0.5, 0.5, 0.2179], ["Ga", 0.6667, 0.8333, 0.2179], ["Ga", 0.5, 0.0, 0.2179], ["Ga", 0.6667, 0.3333, 0.2179], ["Ga", 0.8333, 0.6667, 0.2179], ["Ga", 0.8333, 0.1667, 0.2179], ["N", 0.1667, 0.6667, 0.2313], ["N", 0.3333, 1.0, 0.2313], ["N", 0.1667, 0.1667, 0.2313], ["N", 0.3333, 0.5, 0.2313], ["N", 0.5, 0.8333, 0.2313], ["N", 0.5, 0.3333, 0.2313], ["N", 0.6667, 0.6667, 0.2313], ["N", 0.8333, 1.0, 0.2313], ["N", 0.6667, 0.1667, 0.2313], ["N", 0.8333, 0.5, 0.2313], ["N", 0.0, 0.8333, 0.2313], ["N", 1.0, 0.3333, 0.2313], ["H", 0.3333, 1.0, 0.2527], ["H", 0.1667, 0.1667, 0.2527], ["H", 0.3333, 0.5, 0.2527], ["H", 0.5, 0.8333, 0.2527], ["H", 0.6667, 0.6667, 0.2527], ["H", 0.6667, 0.1667, 0.2527], ["H", 0.8333, 0.5, 0.2527], ["H", 0.0, 0.8333, 0.2527], ["H", 1.0, 0.3333, 0.2527], ["N", 0.598, 0.9227, 0.6705], ["O", 0.8755, 0.6156, 0.696], ["O", 0.4925, 0.943, 0.6279], ["O", 0.3798, 0.6902, 0.8639], ["Si", 0.0324, 0.8342, 0.9532], ["O", 0.4516, 0.1664, 0.7289], ["O", 0.7966, 0.0218, 0.8895], ["O", 0.2381, 0.4691, 0.8341], ["N", 0.1819, 0.0998, 0.8738], ["N", 0.3603, 0.0252, 0.8422], ["O", 0.172, 0.8975, 0.9708], ["Sn", 0.6409, 0.1911, 0.7326], ["Si", 0.8526, 0.4571, 0.8309], ["O", 0.3612, 0.5375, 0.9121], ["Si", 0.6193, 0.4937, 0.648], ["N", 0.303, 0.3084, 0.7177], ["Si", 0.5191, 0.1788, 0.9494], ["Sn", 0.1421, 0.3763, 0.7066], ["N", 0.764, 0.1041, 0.7249], ["Si", 0.3339, 0.422, 0.9376], ["O", 0.7634, 0.6495, 0.6488], ["Si", 0.9013, 0.4781, 0.7021], ["O", 0.83, 0.6865, 0.7443], ["O", 0.252, 0.9345, 0.79], ["Si", 0.0137, 0.3255, 0.9429], ["O", 0.5309, 0.4123, 0.7496], ["O", 0.6205, 0.1697, 0.7736], ["O", 0.5112, 0.1269, 0.6706], ["N", 0.1298, 0.8312, 0.8403], ["O", 0.2929, 0.7378, 0.8168], ["O", 0.3082, 0.4514, 0.7687], ["O", 0.1004, 0.7734, 0.6238], ["O", 0.4164, 0.1545, 0.6211], ["O", 0.771, 0.8074, 0.917], ["N", 0.975, 0.9543, 0.9566], ["N", 0.4187, 0.3539, 0.8592], ["O", 0.5767, 0.9179, 0.7884], ["Si", 0.3718, 0.6748, 0.8978], ["Si", 0.1601, 0.0155, 0.7864], ["O", 0.066, 0.7374, 0.9319], ["O", 0.8843, 0.7715, 0.8541], ["Si", 0.381, 0.1313, 0.6539], ["N", 0.8446, 0.1344, 0.7868], ["O", 0.8641, 0.9619, 0.7449], ["Si", 0.73, 0.7403, 0.846], ["N", 0.4634, 0.1079, 0.8594], ["O", 0.4728, 0.6658, 0.8112], ["O", 0.9378, 0.4272, 0.6251], ["N", 0.3224, 0.4804, 0.6793], ["Si", 0.5517, 0.4128, 0.8359], ["Sn", 0.204, 0.2791, 0.8493], ["O", 0.3837, 0.1676, 0.9639], ["O", 0.3318, 0.2971, 0.9203], ["O", 0.105, 0.2669, 0.8007], ["O", 0.5217, 0.0315, 0.9621], ["Sn", 0.5028, 0.8469, 0.9489], ["Si", 0.8535, 0.7308, 0.676], ["Si", 0.1099, 0.8995, 0.6424], ["Si", 0.2733, 0.8712, 0.8199], ["Si", 0.8439, 0.8193, 0.7612], ["Si", 0.686, 0.8601, 0.8971], ["Si", 0.9566, 0.2428, 0.8146], ["N", 0.2444, 0.1705, 0.767], ["O", 0.1541, 0.0681, 0.8189], ["N", 0.3029, 0.7113, 0.9611], ["Si", 0.374, 0.2491, 0.7408], ["N", 0.4832, 0.4937, 0.6309], ["N", 0.9846, 0.213, 0.8498], ["O", 0.0469, 0.5006, 0.7126], ["O", 0.6459, 0.7512, 0.8717], ["Si", 0.5873, 0.0561, 0.6541], ["O", 0.3756, 0.665, 0.6336], ["O", 0.9131, 0.3657, 0.8164], ["N", 0.6754, 0.3571, 0.8392], ["O", 0.3459, 0.2441, 0.6662], ["N", 0.6756, 0.3942, 0.6306], ["Si", 0.5273, 0.8155, 0.6404], ["Si", 0.8865, 0.1873, 0.881], ["Si", 0.3322, 0.4894, 0.6435], ["O", 0.894, 0.6021, 0.8131], ["O", 0.8494, 0.7022, 0.961], ["Si", 0.1883, 0.0041, 0.8477], ["O", 0.4781, 0.3749, 0.805], ["Sn", 0.5057, 0.5278, 0.7808], ["N", 0.0166, 0.491, 0.9515], ["O", 0.5057, 0.1678, 0.9155], ["N", 0.5725, 0.461, 0.6849], ["O", 0.7708, 0.7898, 0.695], ["Si", 0.6402, 0.195, 0.8508], ["O", 0.7269, 0.1823, 0.6407], ["O", 0.9296, 0.1492, 0.6209], ["O", 0.0054, 0.8467, 0.6688], ["O", 0.8204, 0.381, 0.6761], ["O", 0.8852, 0.2029, 0.9603], ["N", 0.1742, 0.3587, 0.9548], ["Sn", 0.6849, 0.5351, 0.7208], ["O", 0.6541, 0.818, 0.6245], ["Si", 0.0272, 0.2217, 0.6481], ["N", 0.5238, 0.8259, 0.908], ["Si", 0.3907, 0.3751, 0.6878], ["O", 0.9776, 0.2834, 0.9082], ["Si", 0.1793, 0.2905, 0.7693], ["O", 0.2564, 0.9755, 0.6591], ["N", 0.6706, 0.3207, 0.96], ["Si", 0.8037, 0.8348, 0.9499], ["Sn", 0.8057, 0.4639, 0.9309], ["O", 0.4612, 0.4964, 0.9601], ["N", 0.1831, 0.3495, 0.6302], ["O", 0.735, 0.8579, 0.8242], ["O", 0.2269, 0.6694, 0.9076], ["Si", 0.6735, 0.0869, 0.7929], ["Si", 0.3372, 0.6324, 0.8327], ["O", 0.7614, 0.2247, 0.8736], ["Si", 0.9675, 0.6959, 0.8421], ["N", 0.6707, 0.8428, 0.9647], ["Si", 0.6184, 0.8068, 0.7998], ["O", 0.9963, 0.8965, 0.7784], ["O", 0.943, 0.5533, 0.8585], ["Sn", 0.3846, 0.2097, 0.8911], ["O", 0.7707, 0.4038, 0.7269], ["N", 0.6701, 0.7329, 0.7749], ["O", 0.6468, 0.5842, 0.8336], ["O", 0.0891, 0.0076, 0.6231], ["N", 0.0516, 0.26, 0.7449], ["O", 0.6567, 0.1044, 0.826], ["Si", 0.1585, 0.6556, 0.9388], ["O", 0.9624, 0.0731, 0.6692], ["Si", 0.7964, 0.3558, 0.6428], ["Si", 0.8864, 0.1225, 0.7512], ["Sn", 0.7862, 0.9817, 0.6909], ["O", 0.0163, 0.3136, 0.6737]]}, "structure_after_r2scan": {"lattice_angstrom": [[9.567, 5.524, 0.0], [-9.567, 5.524, 0.0], [0.0, 0.0, 47.674]], "sites_fractional": [["Ga", 0.9936, 0.4901, 0.589], ["Ga", 0.1592, 0.8241, 0.5875], ["Ga", 0.006, 0.006, 0.5906], ["Ga", 0.1648, 0.3302, 0.5906], ["Ga", 0.3341, 0.6641, 0.587], ["Ga", 0.3322, 0.1602, 0.5887], ["Ga", 0.4967, 0.4947, 0.5907], ["Ga", 0.6691, 0.8301, 0.5859], ["Ga", 0.4972, 0.9987, 0.5878], ["Ga", 0.6577, 0.3363, 0.5916], ["Ga", 0.8337, 0.6644, 0.5826], ["Ga", 0.8436, 0.1655, 0.5894], ["N", 0.164, 0.6578, 0.5759], ["N", 0.3282, 0.9901, 0.5746], ["N", 0.1706, 0.1687, 0.5752], ["N", 0.3344, 0.4994, 0.5758], ["N", 0.499, 0.8316, 0.5747], ["N", 0.4968, 0.3319, 0.5749], ["N", 0.6636, 0.6593, 0.5749], ["N", 0.8351, 0.9953, 0.5745], ["N", 0.6695, 0.1686, 0.5782], ["N", 0.8309, 0.4964, 0.5747], ["N", 0.9971, 0.833, 0.5741], ["N", 0.0026, 0.3323, 0.5741], ["Ga", 0.1659, 0.6648, 0.5343], ["Ga", 0.3327, 0.9992, 0.5339], ["Ga", 0.1674, 0.1675, 0.5346], ["Ga", 0.333, 0.4987, 0.5346], ["Ga", 0.4994, 0.8332, 0.5336], ["Ga", 0.5, 0.3335, 0.5345], ["Ga", 0.6649, 0.6648, 0.5335], ["Ga", 0.8349, 0.0003, 0.534], ["Ga", 0.6681, 0.168, 0.5355], ["Ga", 0.833, 0.498, 0.5337], ["Ga", 0.0003, 0.8351, 0.5334], ["Ga", 0.0011, 0.3331, 0.5341], ["N", 0.0, 0.5, 0.5206], ["N", 0.1667, 0.8333, 0.5206], ["N", 0.0, 0.0, 0.5206], ["N", 0.1667, 0.3333, 0.5206], ["N", 0.3333, 0.6667, 0.5206], ["N", 0.3333, 0.1667, 0.5206], ["N", 0.5, 0.5, 0.5206], ["N", 0.6667, 0.8333, 0.5206], ["N", 0.5, 0.0, 0.5206], ["N", 0.6667, 0.3333, 0.5206], ["N", 0.8333, 0.6667, 0.5206], ["N", 0.8333, 0.1667, 0.5206], ["Ga", 0.0, 0.5, 0.4796], ["Ga", 0.1667, 0.8333, 0.4796], ["Ga", 0.0, 0.0, 0.4796], ["Ga", 0.1667, 0.3333, 0.4796], ["Ga", 0.3333, 0.6667, 0.4796], ["Ga", 0.3333, 0.1667, 0.4796], ["Ga", 0.5, 0.5, 0.4796], ["Ga", 0.6667, 0.8333, 0.4796], ["Ga", 0.5, 0.0, 0.4796], ["Ga", 0.6667, 0.3333, 0.4796], ["Ga", 0.8333, 0.6667, 0.4796], ["Ga", 0.8333, 0.1667, 0.4796], ["N", 0.1667, 0.6667, 0.4661], ["N", 0.3333, 1.0, 0.4661], ["N", 0.1667, 0.1667, 0.4661], ["N", 0.3333, 0.5, 0.4661], ["N", 0.5, 0.8333, 0.4661], ["N", 0.5, 0.3333, 0.4661], ["N", 0.6667, 0.6667, 0.4661], ["N", 0.8333, 1.0, 0.4661], ["N", 0.6667, 0.1667, 0.4661], ["N", 0.8333, 0.5, 0.4661], ["N", 0.0, 0.8333, 0.4661], ["N", 1.0, 0.3333, 0.4661], ["Ga", 0.1667, 0.6667, 0.4251], ["Ga", 0.3333, 1.0, 0.4251], ["Ga", 0.1667, 0.1667, 0.4251], ["Ga", 0.3333, 0.5, 0.4251], ["Ga", 0.5, 0.8333, 0.4251], ["Ga", 0.5, 0.3333, 0.4251], ["Ga", 0.6667, 0.6667, 0.4251], ["Ga", 0.8333, 1.0, 0.4251], ["Ga", 0.6667, 0.1667, 0.4251], ["Ga", 0.8333, 0.5, 0.4251], ["Ga", 0.0, 0.8333, 0.4251], ["Ga", 1.0, 0.3333, 0.4251], ["N", 0.0, 0.5, 0.4117], ["N", 0.1667, 0.8333, 0.4117], ["N", 0.0, 0.0, 0.4117], ["N", 0.1667, 0.3333, 0.4117], ["N", 0.3333, 0.6667, 0.4117], ["N", 0.3333, 0.1667, 0.4117], ["N", 0.5, 0.5, 0.4117], ["N", 0.6667, 0.8333, 0.4117], ["N", 0.5, 0.0, 0.4117], ["N", 0.6667, 0.3333, 0.4117], ["N", 0.8333, 0.6667, 0.4117], ["N", 0.8333, 0.1667, 0.4117], ["Ga", 0.0, 0.5, 0.3706], ["Ga", 0.1667, 0.8333, 0.3706], ["Ga", 0.0, 0.0, 0.3706], ["Ga", 0.1667, 0.3333, 0.3706], ["Ga", 0.3333, 0.6667, 0.3706], ["Ga", 0.3333, 0.1667, 0.3706], ["Ga", 0.5, 0.5, 0.3706], ["Ga", 0.6667, 0.8333, 0.3706], ["Ga", 0.5, 0.0, 0.3706], ["Ga", 0.6667, 0.3333, 0.3706], ["Ga", 0.8333, 0.6667, 0.3706], ["Ga", 0.8333, 0.1667, 0.3706], ["N", 0.1667, 0.6667, 0.3572], ["N", 0.3333, 1.0, 0.3572], ["N", 0.1667, 0.1667, 0.3572], ["N", 0.3333, 0.5, 0.3572], ["N", 0.5, 0.8333, 0.3572], ["N", 0.5, 0.3333, 0.3572], ["N", 0.6667, 0.6667, 0.3572], ["N", 0.8333, 1.0, 0.3572], ["N", 0.6667, 0.1667, 0.3572], ["N", 0.8333, 0.5, 0.3572], ["N", 0.0, 0.8333, 0.3572], ["N", 1.0, 0.3333, 0.3572], ["H", 0.3333, 1.0, 0.3358], ["H", 0.1667, 0.1667, 0.3358], ["H", 0.3333, 0.5, 0.3358], ["H", 0.5, 0.8333, 0.3358], ["H", 0.6667, 0.6667, 0.3358], ["H", 0.6667, 0.1667, 0.3358], ["H", 0.8333, 0.5, 0.3358], ["H", 0.0, 0.8333, 0.3358], ["H", 1.0, 0.3333, 0.3358], ["Ga", 0.0011, 0.4993, 0.9966], ["Ga", 0.1692, 0.8395, 0.0063], ["Ga", 0.0016, 0.0011, 0.9972], ["Ga", 0.1698, 0.3386, 0.9954], ["Ga", 0.3219, 0.6679, 0.9992], ["Ga", 0.3379, 0.1679, 0.0001], ["Ga", 0.493, 0.4994, 0.998], ["Ga", 0.6678, 0.8374, 0.0036], ["Ga", 0.5032, 0.0093, 0.0029], ["Ga", 0.6686, 0.3374, 0.999], ["Ga", 0.8319, 0.6693, 0.0025], ["Ga", 0.8395, 0.1728, 0.9983], ["N", 0.1579, 0.6642, 0.0143], ["N", 0.3389, 0.0057, 0.0163], ["N", 0.1683, 0.1695, 0.0107], ["N", 0.33, 0.5044, 0.0125], ["N", 0.4956, 0.8352, 0.0132], ["N", 0.5025, 0.3397, 0.0134], ["N", 0.6623, 0.6637, 0.0135], ["N", 0.8394, 0.0072, 0.0133], ["N", 0.6741, 0.1723, 0.0137], ["N", 0.8375, 0.5033, 0.0119], ["N", 0.9951, 0.8361, 0.0155], ["N", 0.0055, 0.339, 0.0123], ["Ga", 0.1648, 0.6643, 0.0548], ["Ga", 0.3351, 0.0021, 0.0561], ["Ga", 0.1665, 0.1674, 0.0529], ["Ga", 0.3324, 0.4997, 0.0534], ["Ga", 0.4982, 0.833, 0.0546], ["Ga", 0.5007, 0.3347, 0.0539], ["Ga", 0.665, 0.6646, 0.0546], ["Ga", 0.836, 0.0027, 0.0541], ["Ga", 0.669, 0.1682, 0.0544], ["Ga", 0.8347, 0.4998, 0.0537], ["Ga", 0.9982, 0.8344, 0.0555], ["Ga", 0.0017, 0.3346, 0.0533], ["N", 0.0, 0.5, 0.0679], ["N", 0.1667, 0.8333, 0.0679], ["N", 0.0, 0.0, 0.0679], ["N", 0.1667, 0.3333, 0.0679], ["N", 0.3333, 0.6667, 0.0679], ["N", 0.3333, 0.1667, 0.0679], ["N", 0.5, 0.5, 0.0679], ["N", 0.6667, 0.8333, 0.0679], ["N", 0.5, 0.0, 0.0679], ["N", 0.6667, 0.3333, 0.0679], ["N", 0.8333, 0.6667, 0.0679], ["N", 0.8333, 0.1667, 0.0679], ["Ga", 0.0, 0.5, 0.109], ["Ga", 0.1667, 0.8333, 0.109], ["Ga", 0.0, 0.0, 0.109], ["Ga", 0.1667, 0.3333, 0.109], ["Ga", 0.3333, 0.6667, 0.109], ["Ga", 0.3333, 0.1667, 0.109], ["Ga", 0.5, 0.5, 0.109], ["Ga", 0.6667, 0.8333, 0.109], ["Ga", 0.5, 0.0, 0.109], ["Ga", 0.6667, 0.3333, 0.109], ["Ga", 0.8333, 0.6667, 0.109], ["Ga", 0.8333, 0.1667, 0.109], ["N", 0.1667, 0.6667, 0.1224], ["N", 0.3333, 1.0, 0.1224], ["N", 0.1667, 0.1667, 0.1224], ["N", 0.3333, 0.5, 0.1224], ["N", 0.5, 0.8333, 0.1224], ["N", 0.5, 0.3333, 0.1224], ["N", 0.6667, 0.6667, 0.1224], ["N", 0.8333, 1.0, 0.1224], ["N", 0.6667, 0.1667, 0.1224], ["N", 0.8333, 0.5, 0.1224], ["N", 0.0, 0.8333, 0.1224], ["N", 1.0, 0.3333, 0.1224], ["Ga", 0.1667, 0.6667, 0.1634], ["Ga", 0.3333, 1.0, 0.1634], ["Ga", 0.1667, 0.1667, 0.1634], ["Ga", 0.3333, 0.5, 0.1634], ["Ga", 0.5, 0.8333, 0.1634], ["Ga", 0.5, 0.3333, 0.1634], ["Ga", 0.6667, 0.6667, 0.1634], ["Ga", 0.8333, 1.0, 0.1634], ["Ga", 0.6667, 0.1667, 0.1634], ["Ga", 0.8333, 0.5, 0.1634], ["Ga", 0.0, 0.8333, 0.1634], ["Ga", 1.0, 0.3333, 0.1634], ["N", 0.0, 0.5, 0.1769], ["N", 0.1667, 0.8333, 0.1769], ["N", 0.0, 0.0, 0.1769], ["N", 0.1667, 0.3333, 0.1769], ["N", 0.3333, 0.6667, 0.1769], ["N", 0.3333, 0.1667, 0.1769], ["N", 0.5, 0.5, 0.1769], ["N", 0.6667, 0.8333, 0.1769], ["N", 0.5, 0.0, 0.1769], ["N", 0.6667, 0.3333, 0.1769], ["N", 0.8333, 0.6667, 0.1769], ["N", 0.8333, 0.1667, 0.1769], ["Ga", 0.0, 0.5, 0.2179], ["Ga", 0.1667, 0.8333, 0.2179], ["Ga", 0.0, 0.0, 0.2179], ["Ga", 0.1667, 0.3333, 0.2179], ["Ga", 0.3333, 0.6667, 0.2179], ["Ga", 0.3333, 0.1667, 0.2179], ["Ga", 0.5, 0.5, 0.2179], ["Ga", 0.6667, 0.8333, 0.2179], ["Ga", 0.5, 0.0, 0.2179], ["Ga", 0.6667, 0.3333, 0.2179], ["Ga", 0.8333, 0.6667, 0.2179], ["Ga", 0.8333, 0.1667, 0.2179], ["N", 0.1667, 0.6667, 0.2313], ["N", 0.3333, 1.0, 0.2313], ["N", 0.1667, 0.1667, 0.2313], ["N", 0.3333, 0.5, 0.2313], ["N", 0.5, 0.8333, 0.2313], ["N", 0.5, 0.3333, 0.2313], ["N", 0.6667, 0.6667, 0.2313], ["N", 0.8333, 1.0, 0.2313], ["N", 0.6667, 0.1667, 0.2313], ["N", 0.8333, 0.5, 0.2313], ["N", 0.0, 0.8333, 0.2313], ["N", 1.0, 0.3333, 0.2313], ["H", 0.3333, 1.0, 0.2527], ["H", 0.1667, 0.1667, 0.2527], ["H", 0.3333, 0.5, 0.2527], ["H", 0.5, 0.8333, 0.2527], ["H", 0.6667, 0.6667, 0.2527], ["H", 0.6667, 0.1667, 0.2527], ["H", 0.8333, 0.5, 0.2527], ["H", 0.0, 0.8333, 0.2527], ["H", 1.0, 0.3333, 0.2527], ["N", 0.6069, 0.9236, 0.6698], ["O", 0.8807, 0.6137, 0.6965], ["O", 0.5003, 0.9452, 0.6274], ["O", 0.3771, 0.6848, 0.8641], ["Si", 0.0276, 0.8281, 0.9528], ["O", 0.4419, 0.1566, 0.7288], ["O", 0.7948, 0.0211, 0.8904], ["O", 0.2362, 0.4631, 0.8343], ["N", 0.1786, 0.0916, 0.874], ["N", 0.3572, 0.0194, 0.8414], ["O", 0.1667, 0.8852, 0.9704], ["Sn", 0.6342, 0.1798, 0.7318], ["Si", 0.8461, 0.4508, 0.8313], ["O", 0.3592, 0.5338, 0.912], ["Si", 0.6235, 0.4931, 0.6486], ["N", 0.3019, 0.3043, 0.7175], ["Si", 0.5177, 0.1769, 0.9496], ["Sn", 0.1427, 0.3699, 0.7071], ["N", 0.7689, 0.1005, 0.724], ["Si", 0.331, 0.4169, 0.9373], ["O", 0.7694, 0.6473, 0.6494], ["Si", 0.9041, 0.4752, 0.7028], ["O", 0.8295, 0.6825, 0.7444], ["O", 0.2469, 0.9268, 0.7899], ["Si", 0.0117, 0.3248, 0.9429], ["O", 0.5272, 0.4053, 0.7495], ["O", 0.6157, 0.1624, 0.7731], ["O", 0.52, 0.1288, 0.67], ["N", 0.1229, 0.8253, 0.8397], ["O", 0.288, 0.7312, 0.8173], ["O", 0.3049, 0.4454, 0.7687], ["O", 0.1121, 0.7756, 0.6242], ["O", 0.4189, 0.1516, 0.6211], ["O", 0.7676, 0.8049, 0.9168], ["N", 0.9731, 0.9507, 0.9567], ["N", 0.4137, 0.3458, 0.8595], ["O", 0.5758, 0.9127, 0.7881], ["Si", 0.3694, 0.6714, 0.8979], ["Si", 0.1562, 0.0083, 0.7868], ["O", 0.0619, 0.7343, 0.9307], ["O", 0.8794, 0.7658, 0.8548], ["Si", 0.3876, 0.1311, 0.6542], ["N", 0.8413, 0.1318, 0.7869], ["O", 0.8612, 0.9554, 0.7465], ["Si", 0.7264, 0.7356, 0.8463], ["N", 0.4587, 0.0942, 0.8614], ["O", 0.4687, 0.6602, 0.8113], ["O", 0.9436, 0.4308, 0.6252], ["N", 0.325, 0.4784, 0.6793], ["Si", 0.5476, 0.4071, 0.8363], ["Sn", 0.2, 0.2731, 0.8502], ["O", 0.3802, 0.1618, 0.9639], ["O", 0.3279, 0.292, 0.9197], ["O", 0.1002, 0.2628, 0.8008], ["O", 0.523, 0.0308, 0.9621], ["Sn", 0.5004, 0.8447, 0.949], ["Si", 0.86, 0.729, 0.6767], ["Si", 0.1184, 0.8997, 0.643], ["Si", 0.2699, 0.8664, 0.8202], ["Si", 0.8404, 0.8122, 0.7621], ["Si", 0.6833, 0.8594, 0.8972], ["Si", 0.9523, 0.2385, 0.8149], ["N", 0.2391, 0.1641, 0.7672], ["O", 0.1491, 0.0633, 0.8189], ["N", 0.3008, 0.7101, 0.9609], ["Si", 0.3684, 0.2409, 0.7411], ["N", 0.4884, 0.4949, 0.6311], ["N", 0.981, 0.2095, 0.8501], ["O", 0.0505, 0.4964, 0.7125], ["O", 0.6433, 0.7527, 0.8714], ["Si", 0.596, 0.0572, 0.6538], ["O", 0.3809, 0.6656, 0.6334], ["O", 0.9094, 0.3615, 0.8168], ["N", 0.6697, 0.3503, 0.8392], ["O", 0.3512, 0.2433, 0.6663], ["N", 0.6796, 0.3939, 0.6307], ["Si", 0.5332, 0.8163, 0.6403], ["Si", 0.8826, 0.1855, 0.881], ["Si", 0.3368, 0.4895, 0.6437], ["O", 0.8865, 0.5953, 0.8134], ["O", 0.847, 0.6977, 0.9607], ["Si", 0.186, 0.9991, 0.8473], ["O", 0.4761, 0.3716, 0.8053], ["Sn", 0.5013, 0.5206, 0.7807], ["N", 0.0139, 0.4902, 0.9514], ["O", 0.5052, 0.1655, 0.9158], ["N", 0.5752, 0.4593, 0.6851], ["O", 0.7786, 0.7906, 0.6949], ["Si", 0.6318, 0.187, 0.8511], ["O", 0.735, 0.1838, 0.6401], ["O", 0.9382, 0.1483, 0.62], ["O", 0.0119, 0.8432, 0.6688], ["O", 0.8251, 0.3804, 0.6762], ["O", 0.8827, 0.2031, 0.9604], ["N", 0.1719, 0.3566, 0.9546], ["Sn", 0.6865, 0.5281, 0.7215], ["O", 0.6573, 0.8158, 0.624], ["Si", 0.0328, 0.219, 0.6479], ["N", 0.5206, 0.8233, 0.9081], ["Si", 0.3933, 0.3733, 0.688], ["O", 0.9743, 0.2825, 0.9083], ["Si", 0.1752, 0.2845, 0.7699], ["O", 0.2637, 0.9759, 0.6601], ["N", 0.6682, 0.3212, 0.9599], ["Si", 0.8018, 0.8341, 0.9496], ["Sn", 0.8016, 0.4576, 0.9301], ["O", 0.4577, 0.4903, 0.96], ["N", 0.1876, 0.35, 0.6301], ["O", 0.7332, 0.8508, 0.8237], ["O", 0.225, 0.6669, 0.9076], ["Si", 0.6693, 0.0821, 0.7929], ["Si", 0.3335, 0.6271, 0.8329], ["O", 0.7574, 0.2205, 0.8734], ["Si", 0.9619, 0.6904, 0.8422], ["N", 0.6683, 0.8401, 0.9646], ["Si", 0.6142, 0.7999, 0.7997], ["O", 0.992, 0.888, 0.7793], ["O", 0.9371, 0.5481, 0.8587], ["Sn", 0.3805, 0.2001, 0.8909], ["O", 0.774, 0.4013, 0.7273], ["N", 0.6653, 0.7241, 0.775], ["O", 0.6413, 0.5785, 0.8348], ["O", 0.0988, 0.0075, 0.6232], ["N", 0.0501, 0.2531, 0.7448], ["O", 0.6518, 0.0994, 0.826], ["Si", 0.1558, 0.6544, 0.9387], ["O", 0.9695, 0.0687, 0.6676], ["Si", 0.8023, 0.3572, 0.643], ["Si", 0.884, 0.1166, 0.7515], ["Sn", 0.7956, 0.9826, 0.691], ["O", 0.0186, 0.3075, 0.6738]]}, "definitions": "The barrier for holes is the channel's valence edge less the insulator's, and that for electrons is the insulator's conduction edge less the channel's. By our own rule, the glass's valence edge passes over one filled level for every 20 anions, which in oxides usually puts it 0.2 to 0.7 eV under the highest, and with nitrogen can put it further. Its conduction edge passes over up to as many empty levels that are spread over fewer than ten atoms.", "notes_on_the_results": {"why_null": "Most of this design's stacks have no gap, so charge can cross their interfaces and pin the line-up. The mean barriers are left null, as are those of each stack with no gap."}, "run_times": ["r²SCAN and HSE06 on the channel's crystal (4 atoms): 11 s on 16 vCPUs (Intel Xeon).", "melt, quench and vibrations of the glass with PET-MAD, 6 runs (123 atoms): 2,297 to 3,417 s each on 4 vCPUs (AMD EPYC).", "r²SCAN relaxation of the glass in the DFT code, 4 runs (123 atoms): 362 to 623 s each on 16 vCPUs (Intel Xeon).", "levels of the glass in the DFT code, once with HSE06 and twice with dielectric-dependent PBE0, 4 runs (123 atoms): 435 to 542 s each on 16 vCPUs (Intel Xeon).", "r²SCAN relaxation of the glass in the DFT code, with no result, 2 runs: 536 to 1,487 s each on 16 vCPUs (Intel Xeon).", "melt and quench of the insulator on the channel with PET-MAD, 10 runs (299 atoms): 1,091 to 2,646 s each on 16 vCPUs (AMD EPYC, Intel Xeon).", "r²SCAN relaxation of the stack in the DFT code, 10 runs (389 atoms): 500 to 1,036 s each on 16 vCPUs (Intel Xeon)."]}